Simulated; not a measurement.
{"formula": "ZrFeZn4", "space_group": "F-43m", "property": "Bader charges", "method": {"name": "r²SCAN, with Bader's analysis of the density", "program": "our DFT code", "known_error": "In our tests on over 100 crystals, our DFT code's and VASP's mean charges of an element differed by 0.01 e in the median, and by about 0.3 e at most, in perchlorates, where our DFT code's match a calculation with all the electrons."}, "notes": ["A Bader charge is not an oxidation state: in a salt it's usually smaller, and in an alloy it also counts how the atoms share the space.", "Our own script averages the atoms' charges, and gives any maximum of the density on a bond between two like atoms of a non-metal or metalloid to those atoms.", "Electrons between the atoms, as in an electride, count as an atom's unless the density has a maximum there.", "The remaining notes are on the crystal's structure and ground state.", "r²SCAN puts the magnetic metals Cr, Fe and Co too low in energy beside many of their compounds, so one that has been made can seem unstable, most of all where that element is among its competing phases.", "r²SCAN can give a metal moments that are too large, or that the real one lacks, and can choose the wrong order."], "caution": "The crystal's structure or ground state is in some doubt; see the notes after the results.", "values": {"mean_charges_e": {"Zr": 1.4, "Fe": -0.07, "Zn": -0.33}, "mean_basin_volumes_Å3": {"Zr": 15.0, "Fe": 15.7, "Zn": 14.4}}, "structure": {"cell": {"a": 7.068}, "sites": [["Zr", "4a", 0, 0, 0], ["Fe", "4c", 0.25, 0.25, 0.25], ["Zn", "16e", 0.6245, 0.6245, 0.6245]], "relaxed_in": "r²SCAN", "starting_structure": "a calculated one from the Alexandria database"}, "ground_state": {"method": "r²SCAN", "program": "our DFT code", "energy_above_hull_meV_per_atom": 114, "magnetic_order": "antiferromagnetic"}, "notes_on_the_results": {"notes": ["The remaining notes are on the crystal's structure and ground state.", "In its magnetic order, a distortion strains the crystal by up to 0.5%, which is averaged out in the structure that is given."]}, "run_times": {"this_property": ["Our DFT code, r²SCAN single point with Bader charges (12 atoms, 500 k-points, spin-polarised): 48 s on 16 vCPUs (Intel Xeon)."]}}